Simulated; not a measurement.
{"formula": "Y3NiPt2Zn3", "space_group": "P-62m", "property": "orbital make-up of the electronic states", "method": {"name": "r²SCAN, with Löwdin's projections of the states", "program": "our DFT code", "known_error": "In our tests on 61 crystals, our DFT code and VASP agreed within 0.05 eV on a centre and 1 point on a share nine times in ten, but another choice of orbitals often changes a share by 10 to 60% of itself, and typically moves a centre by 0.1 eV, or by 0.3 for an early metal's d and 0.7 for a metal's p."}, "notes": ["Our DFT code projects the states on free atoms' orbitals, made orthogonal by Löwdin's method, and our own script averages over energy, so counts and shares are approximate.", "A shell's centre is the mean energy of the middle 80% of its filled states, over all its element's atoms, and its marks are the means around their 10% and 90% points. Its count includes its share of the bonds, so a formally empty shell has one too.", "In our tests against measurement (in arXiv:1505.05245 and arXiv:2007.11150), r²SCAN put the d states of Zn and Cd 1.6 to 3.2 eV too high.", "Energies are from the Fermi level, and states are counted down to −12 eV, or −17 for Y 4d and Zn 3d. A shell may have gaps between its marks, so its centre is a mean and needn't be a level. Weight in a distant band can pull a mark far out, and the centre too.", "Densities of states are of both spins, and are converged to about 5%, except beside narrow peaks and in dips. Those at the Fermi level are averaged over about 0.1 eV, so beside a steep edge they take in its tail.", "The rest of the states lies in shells that aren't named, such as most elements' outer s, or in no orbital, as between the atoms. Most metals' empty p shells aren't projected on, so their neighbours' counts and shares take in part of that weight.", "The d shell of Y is wide enough to take in part of the neighbours' states, so its weight in the filled states and at the Fermi level can be too high.", "These states are calculated without spin–orbit coupling, which would split Pt 5d."], "structure": {"cell": {"a": 7.157, "c": 3.826}, "sites": [["Y", "3f", 0.4032, 0, 0], ["Ni", "1a", 0, 0, 0], ["Pt", "2d", "1/3", "2/3", 0.5], ["Zn", "3g", 0.7684, 0, 0.5]], "relaxed_in": "r²SCAN", "starting_structure": "a guess, made by putting other elements into another crystal's structure, and relaxing or resizing it with learned potentials"}, "values": {"filled_shells": {"Y 4d": {"electrons_per_atom": 2.3, "centre_eV": -2.7, "lower_mark_eV": -5.5, "upper_mark_eV": -0.3}, "Ni 3d": {"electrons_per_atom": 9.0, "centre_eV": -1.72, "lower_mark_eV": -2.5, "upper_mark_eV": -1.1}, "Pt 5d": {"electrons_per_atom": 9.1, "centre_eV": -3.66, "lower_mark_eV": -4.6, "upper_mark_eV": -2.6}, "Zn 3d": {"electrons_per_atom": 10.0, "centre_eV": -7.25, "lower_mark_eV": -7.5, "upper_mark_eV": -7.1}}, "states_at_the_fermi_level_per_eV_per_atom": 0.72, "mean_states_per_eV_per_atom_in_ranges_from_the_fermi_level": {"−1.5 to 0 eV": 0.58, "−0.3 to 0 eV": 0.63, "0 to 0.3 eV": 0.64, "0 to 1.5 eV": 0.55}, "shares_at_the_fermi_level_percent": {"Y 4d": 49, "Ni 3d": 9, "Pt 5d": 5, "the rest": 36}, "states_at_the_fermi_level_per_eV_per_atom_of_its_element": {"Y 4d": 1.07, "Ni 3d": 0.59, "Pt 5d": 0.17, "Zn 3d": 0.009}}, "ground_state": {"method": "r²SCAN", "program": "our DFT code", "energy_above_hull_meV_per_atom": 0, "magnetic_order": "none"}, "notes_on_the_results": {"notes": ["Within 1.5 eV of the Fermi level the density of states, per eV and atom and averaged over about 0.1 eV, is highest (1.24) at −1.45 eV. It stays above half of that from −2.12 to −1.23 eV, which reaches beyond those 1.5 eV. Within 1.5 eV of the Fermi level it is lowest (0.30) at −0.80 eV."]}, "run_times": {"this_property": ["Our DFT code, r²SCAN single point with density of states (9 atoms, 324 k-points, 2,057-point k-mesh for the density of states): 26 s on 16 vCPUs (AMD EPYC)."]}}